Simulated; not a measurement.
{"formula": "Sn3As4", "space_group": "P-43m", "property": "Mössbauer parameters", "of": {"nucleus": "119Sn"}, "method": {"name": "r²SCAN+rVV10", "program": "dft", "known_error": "In our tests its isomer shifts missed 27 measured ones by 0.12 mm/s on average, and its splittings were typically a quarter off, and too large for tin(II)."}, "notes": ["The parameters are for atoms at rest. Velocities are for the γ ray of 23.87 keV. The splitting has the sign of eQVzz, for the excited level's tabulated quadrupole moment Q of −132 mb (Stone, IAEA, INDC(NDS)-0833, 2021).", "The isomer shift is against CaSnO₃ or SnO₂, from the density at the nucleus by a straight line that is fitted to the measured shifts of 27 sites. How well it ranks similar crystals hasn't been tested.", "Spin–orbit coupling is left out, which can move the gradients at and beside Sn. In our tests it moved some heavy elements' by next to nothing, and Bi's in Bi₂Se₃ by over half."], "caution": "The crystal's structure or ground state is in some doubt; see the notes after the results.", "values": {"sites": {"Sn": {"isomer_shift_mm_per_s": 1.85, "quadrupole_splitting_mm_per_s": -0.13, "Vzz_1e21_V_per_m2": 1.58, "asymmetry": 0, "Vzz_axis": "along ⟨100⟩"}}}, "structure": {"cell": {"a": 5.777}, "sites": [["Sn", "3c", 0, 0.5, 0.5], ["As", "4e", 0.2141, 0.2141, 0.2141]], "relaxed_in": "r²SCAN+rVV10", "starting_structure": "a calculated one from the Materials Project"}, "ground_state": {"method": "r²SCAN+rVV10", "program": "dft", "energy_above_hull_meV_per_atom": 14, "magnetic_order": "none"}, "notes_on_the_results": {"notes": ["By Löwdin's projections, Sn's valence shell holds 1.34 s and 2.28 p electrons, of which the p orbital along the axis of Vzz holds 0.78 electrons, and the two across it 0.75 each on average. These counts move charge from anions to cations, so they compare only between sites with like neighbours, and to about 0.03 electron. In our tests an imbalance of under 0.2 electron followed the gradient poorly. In a few test crystals an s electron was worth about +3.6 mm/s of shift, and a p electron −0.4.", "The remaining notes are on the crystal's structure and ground state.", "At its size, the gap in r²SCAN+rVV10 is typically 20 to 40% too narrow, by our tests, and can be under half the real one."]}, "run_times": {"this_property": ["r²SCAN+rVV10 single point with electric field gradients (7 atoms, 256 k-points): 6 s on 4 vCPUs (AMD EPYC).", "r²SCAN+rVV10 single point (7 atoms, 256 k-points): 9 s on 4 vCPUs (AMD EPYC).", "Together these used 60 vCPU-seconds."]}}